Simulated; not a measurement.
{"formula": "YPdAg", "space_group": "I4mm", "property": "relaxed structure and formation energy", "method": {"name": "r²SCAN", "program": "dft", "known_error": "On alloys and other crystals with few anions or none in our tests, it missed measured formation enthalpies by 0.05 eV per atom and volumes by 1.5% on average. Its competing phases and elements may have used any of our builds. Put on one zero, their energies agreed within 0.13 meV per atom in nine of ten, but about one magnetic run in fifty ended in another state."}, "notes": ["A learned potential took the relaxation's first steps, and DFT finished it. No distortion of lower symmetry was looked for, except any that an order of spins or orbitals brings, so the crystal may be unstable against one.", "The hull is built from a list of measured and predicted phases of these elements, in the same method. Most of those were relaxed by a learned potential and then loosely by DFT, which in a few left the potential's cell as it was.", "In our tests the cohesive energies of 22 transition metals missed by 0.4 eV per atom on average, and a compound carries its elements' errors in proportion.", "The states at the Fermi level are averaged over about 0.1 eV.", "The formation energy is relative to hcp Y (ferromagnetic in r²SCAN, unlike the real metal; the moments lower that metal by about 40 meV per Y atom), fcc Pd (ferromagnetic in r²SCAN, unlike the real metal; the moments lower that metal by about 10 meV per Pd atom) and fcc Ag."], "structure": {"cell": {"a": 3.642, "c": 9.114}, "sites": [["Y", "2a", 0, 0, 0], ["Pd", "2a", 0, 0, 0.3423], ["Ag", "2a", 0, 0, 0.6782]], "relaxed_in": "r²SCAN", "before_relaxation": {"source": "a calculated one from the Alexandria database", "space_group": "I4mm", "cell": {"a": 3.677, "c": 9.17}, "sites": [["Y", "2a", 0, 0, 0], ["Pd", "2a", 0, 0, 0.3431], ["Ag", "2a", 0, 0, 0.6771]]}}, "values": {"formation_energy_eV_per_atom": -0.585, "energy_above_hull_meV_per_atom": 56, "cohesive_energy_eV_per_atom": 4.28, "band_gap_eV": 0.0, "states_at_fermi_level_per_eV_per_atom": 0.51, "unenhanced_sommerfeld_coefficient_mJ_per_K2_per_mol_of_atoms": 1.21, "density_g_per_cm3": 8.33, "volume_Å3_per_atom": 20.15, "magnetic_order": "none", "dimensions_of_bonding": 3, "is_polar": true, "nearest_neighbours_Å": {"Y–Ag": 2.93, "Y–Pd": 2.95}, "neighbours": {"Y": "5 Ag (1 at 2.93 and 4 at 3.04 Å), 5 Pd (4 at 2.95 and 1 at 3.12 Å) and 4 Y at 3.64 Å", "Pd": "5 Y (4 at 2.95 and 1 at 3.12 Å) and 5 Ag (4 at 2.98 and 1 at 3.06 Å)", "Ag": "5 Y (1 at 2.93 and 4 at 3.04 Å) and 5 Pd (4 at 2.98 and 1 at 3.06 Å)"}, "shortest_distances_of_other_pairs_Å": {"Pd–Pd": 3.64, "Ag–Ag": 3.64}, "lowest_mixture_of_other_formulas": [{"formula": "Y3Pd4", "space_group": "R-3", "share_of_atoms": 0.548, "formation_energy_eV_per_atom": -0.933, "structure_is_from": "the Materials Project"}, {"formula": "Y14Ag51", "space_group": "P-6", "share_of_atoms": 0.42, "formation_energy_eV_per_atom": -0.239, "structure_is_from": "the Materials Project"}, {"formula": "Y2Pd5Ag", "space_group": "Pbam", "share_of_atoms": 0.032, "formation_energy_eV_per_atom": -0.826, "structure_is_by_analogy": true}], "energy_above_that_mixture_meV_per_atom": 54}, "notes_on_the_results": {"notes": ["The crystal lies 56 meV per atom above another structure of this formula, one from Alexandria in space group Cmcm. That structure has a formation energy of −0.641 eV per atom and 20.4 Å³ per atom, and is listed with 6 atoms in its primitive cell. On its own mesh of k-points, that structure's gap is zero in r²SCAN.", "No lower state came from starting with parallel or opposed spins."]}, "run_times": {"relaxation_and_ground_state": ["The learned potential PET-MAD, first guess at the structure, which DFT may not use (3 atoms): 15 s on 4 vCPUs (AMD EPYC).", "r²SCAN single point, 9 runs: from 5 s (3 atoms, 512 k-points, spin-polarised, light settings) to 17 s (6 atoms, 288 k-points, spin-polarised, light settings) on 4 vCPUs, summing to 78 s.", "r²SCAN relaxation (3 atoms, 600 k-points, 5 steps): 7 s on 4 vCPUs (AMD EPYC).", "r²SCAN relaxation (3 atoms, 3,888 k-points, 4 steps): 12 s on 16 vCPUs (Intel Xeon).", "r²SCAN single point with band energies (3 atoms, 864 k-points, bands at 336 k-points): 10 s on 4 vCPUs (AMD EPYC).", "Together these used 11 vCPU-minutes."]}}